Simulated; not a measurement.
{"formula": "NbMnPd4", "space_group": "C2/m", "property": "relaxed structure and formation energy", "method": {"name": "r²SCAN", "program": "dft", "known_error": "On magnetic metals in our tests, it missed measured formation enthalpies by 0.08 eV per atom and volumes by 2% on average. Its competing phases and elements may have used any of our builds. Put on one zero, their energies agreed within 0.13 meV per atom in nine of ten, but about one magnetic run in fifty ended in another state."}, "notes": ["A learned potential took the relaxation's first steps, and DFT finished it. No distortion of lower symmetry was looked for, except any that an order of spins or orbitals brings, so the crystal may be unstable against one.", "The hull is built from a list of measured and predicted phases of these elements, in the same method. Most of those were relaxed by a learned potential and then loosely by DFT, which in a few left the potential's cell as it was.", "In our tests the cohesive energies of 22 transition metals missed by 0.4 eV per atom on average, and a compound carries its elements' errors in proportion.", "The states at the Fermi level are averaged over about 0.1 eV.", "A label such as Pd1 counts that element's sites, in the structure's order.", "The formation energy is relative to bcc Nb, antiferromagnetic δ-Mn (lower in r²SCAN than its usual form) and fcc Pd (ferromagnetic in r²SCAN, unlike the real metal; the moments lower that metal by about 10 meV per Pd atom).", "Our list of phases has no other structure of this formula, so none was compared.", "r²SCAN can give a metal moments that are too large, or that the real one lacks, and can choose the wrong order."], "values": {"formation_energy_eV_per_atom": -0.403, "energy_above_hull_meV_per_atom": 73, "cohesive_energy_eV_per_atom": 4.75, "band_gap_eV": 0.0, "states_at_fermi_level_per_eV_per_atom": 0.52, "unenhanced_sommerfeld_coefficient_mJ_per_K2_per_mol_of_atoms": 1.24, "density_g_per_cm3": 10.42, "volume_Å3_per_atom": 15.24, "magnetic_order": "antiferromagnetic", "kind_of_order_is_decided_in_this_method": true, "net_moment_μB_per_formula_unit": 0.0, "dimensions_of_bonding": 3, "is_polar": false, "nearest_neighbours_Å": {"Mn–Pd": 2.71, "Nb–Pd": 2.77}, "neighbours": {"Nb": "10 Pd (4 at 2.77, 4 at 2.80 and 2 at 2.81 Å) and 2 Nb at 2.81 Å [cuboctahedron]", "Mn": "10 Pd (4 at 2.71, 4 at 2.75 and 2 at 2.87 Å) and 2 Mn at 2.81 Å [cuboctahedron]", "Pd1": "2 Mn at 2.75 Å, 7 Pd (3 at 2.79, 2 at 2.80 and 2 at 2.81 Å) and 3 Nb (2 at 2.80 and 1 at 2.81 Å) [cuboctahedron]", "Pd2": "3 Mn (2 at 2.71 and 1 at 2.87 Å), 7 Pd (2 at 2.76, 3 at 2.79 and 2 at 2.81 Å) and 2 Nb at 2.77 Å [cuboctahedron]"}, "shortest_distances_of_other_pairs_Å": {"Nb–Mn": 3.83}, "lowest_mixture_of_other_formulas": [{"formula": "NbPd3", "space_group": "Pmmn", "share_of_atoms": 0.667, "formation_energy_eV_per_atom": -0.442, "structure_is_from": "the Materials Project"}, {"formula": "MnPd", "space_group": "P4/mmm", "share_of_atoms": 0.333, "formation_energy_eV_per_atom": -0.544, "structure_is_from": "the Materials Project"}], "energy_above_that_mixture_meV_per_atom": 73}, "structure": {"cell": {"a": 9.309, "b": 2.813, "c": 7.665, "beta": 114.37}, "sites": [["Nb", "2a", 0, 0, 0], ["Mn", "2c", 0, 0, 0.5], ["Pd", "4i", 0.3316, 0, 0.1702], ["Pd", "4i", 0.339, 0, 0.6644]], "relaxed_in": "r²SCAN", "before_relaxation": {"source": "a calculated one from the Alexandria database", "space_group": "C2/m", "cell": {"a": 9.353, "b": 2.874, "c": 7.61, "beta": 114.11}, "sites": [["Nb", "2a", 0, 0, 0], ["Mn", "2c", 0, 0, 0.5], ["Pd", "4i", 0.3319, 0, 0.1717], ["Pd", "4i", 0.3414, 0, 0.6642]]}}, "run_times": {"relaxation_and_ground_state": ["The learned potential PET-OMat, first guess at the structure, which DFT may not use (6 atoms): 9 s on 4 vCPUs (Intel Xeon).", "r²SCAN single point, 2 runs (6 atoms, spin-polarised): 15 s (108 k-points) and 26 s (525 k-points, light settings) on 4 vCPUs (Intel Xeon).", "r²SCAN single point, 13 runs (spin-polarised): from 6 s (6 atoms, 576 k-points, light settings) to 85 s (24 atoms, 180 k-points, light settings) on 16 vCPUs, summing to 5.4 min.", "r²SCAN relaxation, 3 runs (spin-polarised): from 23 s (6 atoms, 432 k-points, 4 steps) to 51 s (12 atoms, 480 k-points, 4 steps) on 16 vCPUs, summing to 1.9 min.", "r²SCAN single point with band energies, 2 runs (12 atoms, 480 k-points, bands at 290 k-points, spin-polarised): 82 to 87 s each on 16 vCPUs (Intel Xeon).", "Together these used 2.7 vCPU-hours."]}}